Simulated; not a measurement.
{"formula": "SrCaCu10", "space_group": "Pmmm", "property": "Bader charges", "method": {"name": "r²SCAN, with Bader's analysis of the density", "program": "our DFT code", "known_error": "In our tests on over 100 crystals, our DFT code's and VASP's mean charges of an element differed by 0.01 e in the median, and by about 0.3 e at most, in perchlorates, where our DFT code's match a calculation with all the electrons."}, "notes": ["A Bader charge is not an oxidation state: in a salt it's usually smaller, and in an alloy it also counts how the atoms share the space.", "Our own script averages the atoms' charges, and gives any maximum of the density on a bond between two like atoms of a non-metal or metalloid to those atoms.", "Electrons between the atoms, as in an electride, count as an atom's unless the density has a maximum there."], "structure": {"cell": {"a": 4, "b": 5.127, "c": 8.888}, "sites": [["Sr", "1a", 0, 0, 0], ["Ca", "1g", 0, 0.5, 0.5], ["Cu", "1d", 0.5, 0, 0.5], ["Cu", "1f", 0.5, 0.5, 0], ["Cu", "2q", 0, 0, 0.3389], ["Cu", "2r", 0, 0.5, 0.1735], ["Cu", "4v", 0.5, 0.2531, 0.2557]], "relaxed_in": "r²SCAN", "starting_structure": "a calculated one from the Alexandria database"}, "values": {"mean_charges_e": {"Sr": 1.34, "Ca": 1.4, "Cu": -0.27}, "mean_basin_volumes_Å3": {"Sr": 17.4, "Ca": 13.2, "Cu": 15.2}}, "ground_state": {"method": "r²SCAN", "program": "our DFT code", "energy_above_hull_meV_per_atom": 0, "magnetic_order": "none"}, "run_times": {"this_property": ["Our DFT code, r²SCAN single point with Bader charges (12 atoms, 480 k-points): 51 s on 4 vCPUs (AMD EPYC)."]}}